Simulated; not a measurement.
{"formula": "CsK2Tl3F6", "space_group": "C2/m", "property": "effective masses", "method": {"name": "r²SCAN without spin–orbit coupling or phonons, as the bare bands' conductivity masses, averaged over each edge's carriers at 300 K", "program": "The DFT code and BoltzTraP2 26.3.1"}, "notes": ["A carrier's mass is the harmonic mean over directions.", "The distance to the next band is the least at one k-point, among the states within 0.1 eV of the edge.", "Spin–orbit coupling on its heavy atoms can change the masses markedly.", "Values are capped at 50 mₑ. A heavier mass is only rough, and the interpolation's noise can make it far too light.", "Coordinates of k are in the reciprocal axes of the conventional cell.", "The remaining notes are on the crystal's structure and ground state.", "Without spin–orbit coupling, the gap in r²SCAN of a halide of Tl or Pb is typically about 10% too narrow.", "With spin–orbit coupling a gap in r²SCAN is usually too narrow, so it needn't be nearer the real one than the gap without."], "caution": "Some of these results are doubtful; see the notes after them.", "values": {"electron_mass_mₑ": 0.84, "electron_masses_by_direction_mₑ": {"along b": 0.39, "at 2° from the normal to the ab plane": 1.4, "at 2° from a": 3.8}, "electron_density_of_states_mass_mₑ": 2.0, "effective_density_of_conduction_states_at_300_K_per_cm3": 6.9e+19, "conduction_bottom_at": "zone-boundary point k = (0.5, 0.5, −0.5)", "distance_to_the_next_conduction_band_eV": 0.4, "hole_mass_mₑ": 3.4, "hole_masses_by_direction_mₑ": {"along b": 1.6, "along c": 4.4, "normal to the bc plane": "over 50"}, "hole_density_of_states_mass_mₑ": 4.9, "effective_density_of_valence_states_at_300_K_per_cm3": 2.7e+20, "valence_top_at": "zone-boundary point k = (0.5, 0.5, −0.5)", "distance_to_the_next_valence_band_eV": 0.4}, "structure": {"cell": {"a": 17.454, "b": 3.888, "c": 7.932, "beta": 102.95}, "sites": [["Cs", "2a", 0, 0, 0], ["K", "4i", 0.3298, 0, 0.652], ["Tl", "2c", 0, 0, 0.5], ["Tl", "4i", 0.3284, 0, 0.174], ["F", "4i", 0.1752, 0, 0.5937], ["F", "4i", 0.1844, 0, 0.1253], ["F", "4i", 0.4807, 0, 0.7235]], "relaxed_in": "r²SCAN", "starting_structure": "a calculated one from the Alexandria database"}, "ground_state": {"method": "r²SCAN", "program": "dft", "energy_above_hull_meV_per_atom": 34, "magnetic_order": "none"}, "notes_on_the_results": {"notes": ["Holes, whose edge lies at the zone-boundary point k = (0.5, 0.5, −0.5): 1.55 mₑ along b, 4.44 along c and 420 normal to the bc plane, with a harmonic mean of 3.43. Their density-of-states mass, with all bands and valleys, is 4.92 mₑ. At the edge's own wavevector, the next band lies 0.48 eV lower. Among the states within 0.1 eV of the edge, that vertical distance falls to about 0.40 eV."], "on_the_method": {"known_error": "We have no test on bands as narrow as its holes', whose masses depend strongly on the functional, and whose real carriers often hop as small polarons."}}, "run_times": {"this_property": ["r²SCAN single point with band energies, 5 runs (12 atoms, 36 k-points): from 9 s (bands at 69 k-points) to 29 s (bands at 320 k-points) on 16 vCPUs (Intel Xeon), summing to 75 s.", "r²SCAN single point with band energies (12 atoms, 36 k-points, bands at 1 k-point): 11 s on 4 vCPUs (Intel Xeon).", "BoltzTraP2, band interpolation and Boltzmann transport (12 atoms, 4 bands, 572 irreducible k-points): 6 s on 4 vCPUs (AMD EPYC).", "Together these used 21 vCPU-minutes."]}}